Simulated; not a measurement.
{"formula": "PuNiGa", "space_group": "P-62m", "property": "magnetic ground state among collinear orders", "method": {"name": "r²SCAN", "program": "dft", "known_error": "On compounds of Ce, Yb and the actinides in our tests, it told rightly whether a magnet has a net moment or is an antiferromagnet in 29 of 41, and gave moments to 30 of 43 that have no magnetic order."}, "notes": ["The moments are spins alone, and a site's is that within a sphere whose radius is about 0.4 of its atom's shortest bond.", "A label such as Ni1 counts that element's sites, in the structure's order.", "The values with spin–orbit coupling rest on a further run, with no atom moved and the spins started along c. All the others leave it out.", "A partly filled 5f shell has several states in r²SCAN, and a calculation can end in one that is up to 0.1 eV per atom above the lowest, with another gap and another ranking of the magnetic orders. In our tests, r²SCAN's volumes for metals with moments on plutonium ran from 6% too small to 10% too large.", "The moments on plutonium are the spins alone, without the orbital moment, which opposes the spin and is usually as large or larger. The real moments on plutonium, and their order, may be quite different, and in many such metals they vanish. With five 5f electrons plutonium's real moment is about 1 μB at most, and with six it is zero, so a larger spin here doesn't mean a larger real moment.", "The fillings of the 5f orbitals in these states weren't compared, so some of the difference between them may not be a coupling of the spins.", "DFT can miss strong correlation in the 5f bands of plutonium, so the real states at the Fermi level may be quite different.", "r²SCAN can give a metal moments that are too large, or that the real one lacks, and can choose the wrong order."], "caution": "Some of these results are doubtful; see the notes after them.", "structure": {"cell": {"a": 6.795, "c": 3.95}, "sites": [["Pu", "3f", 0.4295, 0, 0], ["Ni", "1a", 0, 0, 0], ["Ni", "2d", "1/3", "2/3", 0.5], ["Ga", "3g", 0.7673, 0, 0.5]], "relaxed_in": "r²SCAN", "starting_structure": "a calculated one from the Materials Project"}, "values": {"magnetic_order": "antiferromagnetic", "kind_of_order_is_decided_in_this_method": true, "net_moment_μB_per_formula_unit": 0.0, "site_moments_μB": {"Pu": [4.67, -4.67, 4.63, -4.63], "Ni1": [0.11, -0.11]}, "with_spin_orbit": {"sizes_of_spin_moments_μB": {"Pu": 4.39}}, "without_it_on_the_same_k_points": {"sizes_of_spin_moments_μB": {"Pu": 4.65}}, "list_of_orders_from_another_structure_or_filling": [{"order": "spins opposed in 2/3 of the Pu–Pu pairs at 3.56 Å, all at 3.91 Å, 2/3 at 5.05 Å and none at 6.86 Å", "energy_meV_per_magnetic_atom": -77}, {"order": "the ground state's order (spins opposed in 2/3 of the Pu–Pu pairs at 3.56 Å, all at 3.91 Å, none at 5.05 Å and 2/3 at 6.86 Å)", "energy_meV_per_magnetic_atom": -76}, {"order": "spins opposed in 2/3 of the Pu–Pu pairs at 3.56 Å, all at 3.91 Å, 2/3 at 5.05 Å and 2/3 at 6.86 Å", "energy_meV_per_magnetic_atom": -70}, {"order": "spins opposed in 2/3 of the Pu–Pu pairs at 3.56 Å, none at 3.91 Å, 2/3 at 5.05 Å and 2/3 at 6.86 Å", "energy_meV_per_magnetic_atom": -51}, {"order": "parallel spins", "energy_meV_per_magnetic_atom": 0}]}, "ground_state": {"method": "r²SCAN", "program": "dft", "energy_above_hull_meV_per_atom": 0}, "notes_on_the_results": {"notes": ["By their coarse meshes of k-points, the list's energies can be several meV off.", "The runs in the list of orders had another structure, spin state or filling of the orbitals than the ground state, so their energies don't measure the coupling of its spins.", "Spins are opposed in 2/3 of the Pu–Pu pairs at 3.50 Å and in all at 3.95 Å.", "This is the lowest state found from nine collinear starts. The list's distances and energies, per Pu, are from rougher runs with fewer k-points, on the structure to which parallel spins first relaxed. With the two compared states relaxed and with the full k-points, this state lies 69 meV per Pu below parallel spins. The order that is lowest in the list has no final run to set against this one, so the pattern of the opposed spins is in doubt. The list leaves out further states, from −43 up.", "Parallel spins gain 22 meV per Pu by a distortion that changes the crystal's symmetry, to which an opposed order led, and the comparison allows for that. Much of that gain may come from another filling of the f orbitals, and not from the atoms' moves.", "In its magnetic order, a distortion shifts atoms by up to 0.03 Å, which is averaged out in the structure that is given.", "Spin–orbit coupling takes the ground state's density of states at the Fermi level from 0.83 to 0.64 per eV per atom. So large a change may come from a sharp peak, and is then unreliable."]}}